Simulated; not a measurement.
{"formula": "Cs3PaPu3Se8", "space_group": "R-3m", "property": "relaxed structure and formation energy", "method": {"name": "r²SCAN+rVV10", "program": "dft", "known_error": "On compounds of Pa to Cm in our tests, with or without rVV10, it missed over 50 measured formation enthalpies by 0.07 to 0.08 eV per atom and 147 volumes by 2.2% on average."}, "notes": ["A learned potential took the relaxation's first steps, and DFT finished it. No distortion of lower symmetry was looked for, except any that an order of spins or orbitals brings, so the crystal may be unstable against one.", "The values with spin–orbit coupling rest on a further run, with no atom moved and the spins started along c. All the others leave it out. With Pa to Cm we haven't tested the coupling's effect on the formation energy against measurement, and it can differ much between functionals and between programs.", "The hull is built from a list of measured and predicted phases of these elements, in the same method. Most of those were relaxed by a learned potential and then loosely by DFT, which in a few left the potential's cell as it was.", "In our tests the cohesive energies of Th to Cm missed by up to 1 eV per atom.", "The density takes Pu's mass number as 244.", "A label such as Se1 counts that element's sites, in the structure's order.", "The formation energy is relative to bcc Cs, tetragonal Pa, distorted δ-Pu (not its usual form, antiferromagnetic in r²SCAN+rVV10, unlike the real metal) and trigonal Se.", "Our list of phases has no other structure of this formula, so none was compared.", "Few compounds of Pa have been made, so a missing competing phase is likelier than usual.", "A partly filled 5f shell has several states in r²SCAN, and a calculation can end in one that is up to 0.1 eV per atom above the lowest, with another gap and another ranking of the magnetic orders.", "The moments on protactinium and plutonium are the spins alone, without the orbital moment, which opposes the spin and is usually as large or larger. The real moments on protactinium and plutonium, and their order, may be quite different, or they may vanish. With five 5f electrons plutonium's real moment is about 1 μB at most, and with six it is zero, so a larger spin here doesn't mean a larger real moment.", "Protactinium and plutonium have no stable isotopes, so this crystal is radioactive.", "r²SCAN+rVV10 can choose the wrong magnetic order, or give one to a crystal that really has none."], "caution": "Some of these results are doubtful; see the notes after them.", "values": {"formation_energy_eV_per_atom": -1.801, "energy_above_hull_meV_per_atom": 2, "cohesive_energy_eV_per_atom": 4.6, "band_gap_eV": 0.26, "gap_is_direct": false, "least_direct_gap_eV": 0.28, "density_g_per_cm3": 6.21, "volume_Å3_per_atom": 35.56, "magnetic_order": "ferromagnetic", "kind_of_order_is_decided_in_this_method": false, "net_moment_μB_per_formula_unit": 16.0, "formation_energy_with_spin_orbit_eV_per_atom": -1.783, "band_gap_with_spin_orbit_eV": 0.23, "dimensions_of_bonding": 3, "is_polar": false, "nearest_neighbours_Å": {"Pa–Se": 2.87, "Pu–Se": 2.92, "Cs–Se": 3.6}, "neighbours": {"Cs": "6 Se (4 at 3.60 and 2 at 3.62 Å)", "Pa": "6 Se at 2.87 Å [PaSe₆ octahedron, angles 87 to 93°]", "Pu": "6 Se (2 at 2.92 and 4 at 2.94 Å) [PuSe₆ octahedron, angles 84 to 96°]", "Se1": "3 Pu at 2.92 Å and 3 Cs at 3.62 Å", "Se2": "1 Pa at 2.87 Å, 2 Pu at 2.94 Å and 2 Cs at 3.60 Å"}, "lowest_mixture_of_other_formulas": [{"formula": "CsPuSe2", "space_group": "P6_3/mmc", "share_of_atoms": 0.6, "formation_energy_eV_per_atom": -1.832, "structure_is_from": "Alexandria"}, {"formula": "Cs2Pa2Se5", "space_group": "Cmce", "share_of_atoms": 0.15, "formation_energy_eV_per_atom": -1.666, "structure_is_from": "Alexandria"}, {"formula": "CsPa2Se5", "space_group": "I4/mcm", "share_of_atoms": 0.133, "formation_energy_eV_per_atom": -1.664, "structure_is_from": "Alexandria"}, {"formula": "Pu3Se4", "space_group": "I-43d", "share_of_atoms": 0.117, "formation_energy_eV_per_atom": -1.984, "structure_is_from": "the Materials Project"}], "energy_above_that_mixture_meV_per_atom": 2}, "structure": {"cell": {"a": 8.561, "c": 25.21}, "sites": [["Cs", "9d", 0.5, 0, 0.5], ["Pa", "3a", 0, 0, 0], ["Pu", "9e", 0.5, 0, 0], ["Se", "6c", 0, 0, 0.2714], ["Se", "18h", 0.1626, 0.8374, 0.0616]], "relaxed_in": "r²SCAN+rVV10", "before_relaxation": {"source": "a calculated one from the Alexandria database", "space_group": "R-3m", "cell": {"a": 8.557, "c": 25.526}, "sites": [["Cs", "9d", 0.5, 0, 0.5], ["Pa", "3a", 0, 0, 0], ["Pu", "9e", 0.5, 0, 0], ["Se", "6c", 0, 0, 0.2725], ["Se", "18h", 0.1608, 0.8392, 0.0604]]}}, "notes_on_the_results": {"notes": ["Through its 6 Se, Pa shares edges with 6 Pu. Through its 6 Se, Pu shares edges with 2 Pa and 4 Pu. That count leaves out Cs.", "The magnetic order is undecided, since the lowest states are too close to rank with confidence.", "The band gap is indirect, from Γ to the zone-boundary point k = (0.5, 0, 0.5). Both edges of the gap belong to the majority spin. The least direct gap within one spin lies at Γ. r²SCAN puts the filled 5f levels of protactinium and plutonium too high and the empty ones too low, so the real gap may be much wider than r²SCAN's. Here k is in the reciprocal axes of the conventional cell.", "Spin–orbit coupling changes the gap by at most a third, and on average narrows the direct gaps by under a third of the least one, so the bands are taken not to be inverted by it."]}, "run_times": {"relaxation_and_ground_state": ["The learned potential PET-OMat, first guess at the structure, which DFT may not use (15 atoms): 9 s on 4 vCPUs (AMD EPYC).", "r²SCAN+rVV10 single point, 5 runs (15 atoms, spin-polarised): from 2.0 min (25 k-points, light settings) to 3.8 min (25 k-points) on 4 vCPUs (Intel Xeon), summing to 15 min.", "r²SCAN+rVV10 single point, 12 runs (spin-polarised): from 31 s (15 atoms, 25 k-points, light settings) to 8.6 min (30 atoms, 18 k-points, light settings) on 16 vCPUs, summing to 44 min.", "r²SCAN+rVV10 relaxation, 4 runs (spin-polarised): from 3.1 min (15 atoms, 108 k-points, 2 steps) to 4.5 min (15 atoms, 98 k-points, 2 steps) on 16 vCPUs, summing to 15 min.", "r²SCAN+rVV10 single point with band energies, 3 runs (15 atoms, spin-polarised): from 78 s (98 k-points, bands at 14 k-points) to 4.5 min (98 k-points, bands at 49 k-points) on 16 vCPUs, summing to 8.0 min.", "r²SCAN+rVV10+SOC single point with band energies, 2 runs (15 atoms, 25 k-points): 7.1 min (bands at 12 k-points) and 26 min (with a search for the band edges over many further k-points) on 16 vCPUs (Intel Xeon).", "Together these used 28 vCPU-hours."]}}